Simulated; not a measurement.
{"formula": "CrFeAl12", "space_group": "Amm2", "property": "orbital make-up of the electronic states", "method": {"name": "r²SCAN, with Löwdin's projections of the states", "program": "our DFT code", "known_error": "In our tests on 61 crystals, our DFT code and VASP agreed within 0.05 eV on a centre and 1 point on a share nine times in ten, but another choice of orbitals often changes a share by 10 to 60% of itself, and typically moves a centre by 0.1 eV, or by 0.3 for an early metal's d and 0.7 for a metal's p."}, "notes": ["Our DFT code projects the states on free atoms' orbitals, made orthogonal by Löwdin's method, and our own script averages over energy, so counts and shares are approximate.", "A shell's centre is the mean energy of the middle 80% of its filled states, over all its element's atoms, and its marks are the means around their 10% and 90% points. Its count includes its share of the bonds, so a formally empty shell has one too.", "Energies are from the Fermi level, and states are counted down to −12 eV, or −17 for Cr 3d and Al 3p. A shell may have gaps between its marks, so its centre is a mean and needn't be a level. Weight in a distant band can pull a mark far out, and the centre too.", "Densities of states are of both spins, and are converged to about 5%, except beside narrow peaks and in dips. Those at the Fermi level are averaged over about 0.1 eV, so beside a steep edge they take in its tail.", "The rest of the states lies in shells that aren't named, such as most elements' outer s, or in no orbital, as between the atoms. Most metals' empty p shells aren't projected on, so their neighbours' counts and shares take in part of that weight.", "The remaining notes are on the crystal's structure and ground state.", "r²SCAN puts the magnetic metals Cr, Fe and Co too low in energy beside many of their compounds, so one that has been made can seem unstable, most of all where that element is among its competing phases.", "r²SCAN can give a metal moments that are too large, or that the real one lacks, and can choose the wrong order."], "values": {"filled_shells": {"Cr 3d": {"electrons_per_atom": 5.7, "centre_eV": -1.63, "lower_mark_eV": -4.0, "upper_mark_eV": -0.5}, "Fe 3d": {"electrons_per_atom": 7.2, "centre_eV": -1.81, "lower_mark_eV": -3.6, "upper_mark_eV": -0.7}, "Al 3p": {"electrons_per_atom": 2.1, "centre_eV": -4.23, "lower_mark_eV": -8.7, "upper_mark_eV": -0.9}}, "states_at_the_fermi_level_per_eV_per_atom": 0.27, "mean_states_per_eV_per_atom_in_ranges_from_the_fermi_level": {"−1.5 to 0 eV": 0.55, "−0.3 to 0 eV": 0.3, "0 to 0.3 eV": 0.28, "0 to 1.5 eV": 0.37}, "shares_at_the_fermi_level_percent": {"Al 3p": 47, "Cr 3d": 22, "Fe 3d": 13, "the rest": 18}, "states_at_the_fermi_level_per_eV_per_atom_of_its_element": {"Cr 3d": 0.84, "Fe 3d": 0.51, "Al 3p": 0.15}}, "structure": {"cell": {"a": 8.787, "b": 7.498, "c": 6.427}, "sites": [["Cr", "2a", 0, 0, 0], ["Fe", "2b", 0.5, 0, 0.0794], ["Al", "4c", 0.1509, 0, 0.6781], ["Al", "4c", 0.35, 0, 0.3921], ["Al", "4d", 0, 0.1849, 0.3261], ["Al", "4e", 0.5, 0.1827, 0.7495], ["Al", "8f", 0.2534, 0.1743, 0.0349]], "relaxed_in": "r²SCAN", "starting_structure": "a guess, made by putting other elements into another crystal's structure, and relaxing or resizing it with learned potentials"}, "ground_state": {"method": "r²SCAN", "program": "our DFT code", "energy_above_hull_meV_per_atom": 33, "magnetic_order": "ferrimagnetic"}, "notes_on_the_results": {"notes": ["Within 1.5 eV of the Fermi level the density of states, per eV and atom and averaged over about 0.1 eV, is highest (0.75) at −0.85 eV. Within 1.5 eV of the Fermi level it is lowest (0.27) at the Fermi level."]}, "run_times": {"this_property": ["Our DFT code, r²SCAN single point with density of states (14 atoms, 196 k-points, 1,568-point k-mesh for the density of states, spin-polarised): 77 s on 16 vCPUs (AMD EPYC)."]}}